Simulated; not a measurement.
{"formula": "Ba3Ag2Sn9", "space_group": "Immm", "property": "electric field gradients and quadrupole couplings", "method": {"name": "r²SCAN", "program": "dft", "known_error": "In our tests on 74 crystals, 83 quadrupole couplings of various elements lay typically 10% from the measured ones, and within 25% four times in five, though small ones can be far off."}, "notes": ["The gradients are for atoms at rest. Vzz is the tensor's principal value of largest size. A coupling is the size of eQVzz/h, for the isotope's tabulated quadrupole moment Q (Stone, IAEA, INDC(NDS)-0833, 2021). A site's number counts its element's sites in the structure's order.", "Spin–orbit coupling is left out, which can move the gradients at and beside Sn. In our tests it moved some heavy elements' by next to nothing, and Bi's in Bi₂Se₃ by over half.", "The remaining notes are on the crystal's structure and ground state.", "r²SCAN puts grey tin, the reference for Sn, about 0.1 eV per atom too far below white tin, the metal (against the real difference in Mehl et al., arXiv:2010.07168). So a metal's formation energy can be about 0.1 eV too high for each Sn atom, as our fit to measured intermetallics also finds, with a wide scatter. That changes its energy above the hull only where elemental Sn is a competing phase."], "caution": "Some of these results are doubtful; see the notes after them.", "structure": {"cell": {"a": 4.69, "b": 12.261, "c": 14.719}, "sites": [["Ba", "2a", 0, 0, 0], ["Ba", "4i", 0, 0, 0.2843], ["Ag", "4h", 0, 0.1453, 0.5], ["Sn", "2d", 0.5, 0, 0.5], ["Sn", "8l", 0, 0.305, 0.1529], ["Sn", "8l", 0, 0.3348, 0.3745]], "relaxed_in": "r²SCAN", "starting_structure": "a calculated one from the Alexandria database"}, "values": {"sites": {"Ba1": {"Vzz_1e21_V_per_m2": -6.46, "asymmetry": 0.86, "Vzz_axis": "along a", "isotope": "137Ba", "quadrupole_coupling_size_MHz": 36.8, "highest_NQR_line_MHz": 20.6}, "Ba2": {"Vzz_1e21_V_per_m2": -3.89, "asymmetry": 0.86, "Vzz_axis": "along a", "isotope": "137Ba", "quadrupole_coupling_size_MHz": 22.2, "highest_NQR_line_MHz": 12.4}, "Ag": {"Vzz_1e21_V_per_m2": 2.17, "asymmetry": 0.44}, "Sn1": {"Vzz_1e21_V_per_m2": -11.9, "asymmetry": 0.34}, "Sn2": {"Vzz_1e21_V_per_m2": 12.2, "asymmetry": 0.42}, "Sn3": {"Vzz_1e21_V_per_m2": 7.24, "asymmetry": 0.34}}}, "ground_state": {"method": "r²SCAN", "program": "dft", "energy_above_hull_meV_per_atom": 102, "magnetic_order": "none"}, "notes_on_the_results": {"notes": ["At Ag, Sn1, Sn2 and Sn3, a coarser mesh of k-points may change the gradient by up to a quarter, or by 0.04 × 10²¹ V/m² where it is small.", "Where the asymmetry is near 1, Vzz's sign and axis say little."]}, "run_times": {"this_property": ["r²SCAN single point with electric field gradients, 2 runs (14 atoms): 17 s (216 k-points) and 44 s (576 k-points) on 16 vCPUs (Intel Xeon)."]}}